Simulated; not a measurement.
{"formula": "TaRu3", "space_group": "Pm-3m", "property": "surface energy and work function", "of": {"face": "(1 1 1)", "termination": "TaRu3, with TaRu3 at 2.23 Å beneath it as cut"}, "method": {"name": "r²SCAN on a slab", "program": "dft", "known_error": "In our r²SCAN tests, work functions were 0.2 eV too low on average and up to 0.7 (37 faces of 16 crystals), and five elements' mean surface energies within 21% of measurement; compounds' are untested."}, "notes": ["The surface stress is rough: in our test on one face of a metal, it went from 0.8 to 1.9 N/m with the mesh and the thickness.", "The cut breaks 23.1 Ru–Ru (2.74 Å) and 23.1 Ta–Ru (2.74 Å) bonds per nm², for the two new faces together.", "The slab is bare and stoichiometric. A learned potential (PET-OMat) chose its cut and starting positions, from which r²SCAN relaxed it. A reconstruction may have been missed, and no other thickness was tried.", "The values leave out spin–orbit coupling."], "structure": {"cell": {"a": 3.872}, "sites": [["Ta", "1a", 0, 0, 0], ["Ru", "3c", 0, 0.5, 0.5]], "relaxed_in": "r²SCAN", "starting_structure": "a calculated one from the Materials Project", "slab": {"atoms": 28, "thickness_A": 15.6, "surface_cell": {"a": 5.48, "b": 5.48, "gamma": 60.0}}}, "values": {"surface_energy_J_per_m2": 2.5, "work_function_eV": 4.72, "tensile_surface_stress_averaged_over_directions_N_per_m": 2.5, "outer_atoms_move_out_from_slab_middle_A": {"Ta": -0.15, "Ru": -0.06}}, "ground_state": {"method": "r²SCAN", "program": "dft", "energy_above_hull_meV_per_atom": 65, "magnetic_order": "none"}, "run_times": {"this_property": ["The learned potential PET-OMat, first guess at the structure, which DFT may not use (4 atoms): 9 s on 4 vCPUs (Intel Xeon).", "The learned potential PET-OMat, screening and relaxations of candidate slabs, 3 runs (at most 112 atoms): from 29 s (1 face) to 67 s (8 faces) on 16 vCPUs (AMD EPYC), summing to 2.1 min.", "r²SCAN relaxation in a fixed cell, 2 runs (cell with vacuum, 5 steps): 45 s (28 atoms, 49 k-points) and 64 s (24 atoms, 70 k-points) on 4 vCPUs.", "r²SCAN relaxation in a fixed cell, 2 runs (cell with vacuum): 17 s (16 atoms, 100 k-points, 6 steps) and 67 s (48 atoms, 35 k-points, 8 steps) on 16 vCPUs (AMD EPYC).", "r²SCAN single point, 3 runs (cell with vacuum): from 15 s (28 atoms, 100 k-points) to 78 s (48 atoms, 70 k-points) on 16 vCPUs, summing to 2.0 min.", "r²SCAN single point, 5 runs: from 11 s (4 atoms, 3,332 k-points) to 52 s (8 atoms, 1,680 k-points) on 4 vCPUs, summing to 2.6 min.", "Together these used 1.8 vCPU-hours.", "These runs were for 4 cuts of its faces together."]}}